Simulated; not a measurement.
{"material": "amorphous SiO₂/largely crystalline HfO₂ with an oxide layer of 50% Nb and 50% Tm, at 10.9×10¹⁴ cations/cm²", "family": "thinner and thicker dipole layers between amorphous silica and largely crystalline hafnia", "design": {"dopant": "Nb", "codopant": "Tm", "share": 50, "cations": 12}, "added_cations_1e14_per_cm2": {"Nb": 5.44, "Tm": 5.44}, "method": "Learned potentials made this structure. NEP89 quenched the two films, and PET-MAD relaxed them, and then, with every mass set to 25 u, melted the middle of the stack at 5000 K, held it at 3200 K for 4.5 ps, cooled it to 1400 K in 9 ps and then to 100 K, and relaxed it. r²SCAN in our DFT code at 500 eV (PAW, Γ point, dipole correction) then relaxed it for up to 12 steps, towards 0.12 eV/Å. Atoms tagged 0 stayed where the potentials put them, and those tagged 2 moved as one body. The undoped stacks' and crystalline oxides' values were calculated beforehand in our DFT code, with the same PAW files. A threshold shift is the vacuum step of a blank, which is the same stack with a layer of HfO₂, less this stack's. The learned potential is poor for open 4f shells, so it melted Lu in place of Tm, and only the DFT relaxation tells the two apart. There Tm is trivalent, with its 4f electrons held in the core, so their levels are left out of the gap. The blank's layer has as many cations as this one. What HSE06 adds to the blank is taken from a blank with eight. No cell was tested for whether bonds still join the silica to the hafnia.", "check_against_measurements": "At this dose the method failed its check. With La, Al and Y, mean shifts from the blank were 0.37 V off, where predicting no shift gives 0.29, though the three came out in the measured order. From the stack with no layer, which wasn't the check's zero, they were 0.20 V off. The measured values were interpolated or scaled from other doses, and the other elements and quantities are unchecked at this one. No measured shift was compared for Nb. No measured shift was compared for Tm.", "limits": "There is no silicon channel, gate metal or fixed charge, and the layer was put at the interface by hand. The potentials have no explicit long-range electrostatics. PET-MAD's energies favour large dipoles more than r²SCAN's do, so it probably exaggerates differences between layers. The slab's free faces can set its gap. The melt's height is fixed by an assumed volume for each oxide, which the added thickness mostly repeats.", "note": "This is one small glass. Its step scatters from glass to glass by 0.6 to 1.2 V, depending on the layer, so only the mean of many is a prediction. A state's shares are as our DFT code divides it among the atoms, and another division would give other shares.", "caution": "Some of these results are doubtful; see the notes after them.", "zero_of_the_shifts": "The blank only adds HfO₂ to HfO₂, which should shift nothing, yet its vacuum step lies 0.41 ± 0.05 V from that of the stack with no layer, for an unknown cause. So the zero of these shifts is unsure by about that much, and those from the blank were mostly more negative than the measured ones. This layer's mean shift is negative from the blank and positive from the stack with no layer, so the calculation doesn't show which way it moves a threshold.", "threshold_shift_of_all_cells_V": {"mean": -0.107, "standard_error": 0.078, "cells": 128, "mean_from_the_stack_with_no_layer": 0.303}, "r2SCAN": {"vacuum_step_hafnia_less_silica_eV": -0.667, "slab_gap_eV": 3.423, "highest_filled_state_shares": {"O": 0.96, "Si": 0.0, "Hf": 0.01, "Tm": 0.02, "Nb": 0.01}, "lowest_empty_state_shares": {"O": 0.32, "Si": 0.0, "Hf": 0.05, "Tm": 0.01, "Nb": 0.61}, "threshold_shift_V": -0.59, "largest_force_left_eV_per_angstrom": 0.241, "dopants": {"Nb": {"effective_coordination_number": 4.72, "oxygen_bond_angstrom": 1.934, "share_of_its_oxygens_on_Si": 0.04, "share_of_its_oxygens_on_Hf": 0.52}, "Tm": {"effective_coordination_number": 5.51, "oxygen_bond_angstrom": 2.223, "share_of_its_oxygens_on_Si": 0.18, "share_of_its_oxygens_on_Hf": 0.54}}, "Si_O_Si_bridges": 46, "oxygens_on_one_Si": 4, "O_O_bonds": 0}, "HSE06_on_that_structure": {"vacuum_step_hafnia_less_silica_eV": -0.773, "slab_gap_eV": 4.528}, "structure_from_the_learned_potentials": {"cell_angstrom": [10.5, 10.5, 31.0], "elements": "O Si Si O O Si Si O O Si O O Si O O O O O Si O O O O O O O O O Si O O Si O O O Si Si O O O Si O O O Si O O Si O O Si Si Si O Si O O O O Si O O Si Si Si O Si Si O O O O Hf Hf O Hf Hf O O O Hf Hf O O O O O O O O O O Hf O O O Hf Hf Hf O O O O O O Hf O Hf O O O O O O O O O Hf Hf Hf O O O Hf O O O Hf O O Hf Hf Hf O O Hf O O Hf O O Hf O Hf O O Tm O O O O Tm Nb Nb Tm O O Tm O O O Nb Nb O O O Tm Nb Nb Tm O O O O O O O O O O", "tags": "100010111110100100110000101010101110111100001000010111000110101000100110121112112212122212122221121221112221121211222221211111121211212222111122111111111111111111111111111111111111", "positions_angstrom": [[10.049, 0.047, 10.079], [2.773, 7.508, 6.144], [5.548, 6.995, 6.948], [3.584, 1.217, 7.889], [2.746, 1.583, 10.611], [3.217, 6.475, 8.654], [0.133, 4.971, 10.59], [2.617, 2.323, 13.356], [4.323, 10.126, 10.02], [4.679, 9.785, 11.602], [8.372, 2.536, 9.139], [2.497, 7.604, 7.743], [2.428, 1.17, 12.187], [8.548, 8.969, 5.986], [0.393, 4.509, 6.722], [10.273, 8.652, 12.18], [6.854, 7.806, 7.46], [10.115, 5.268, 9.085], [3.91, 1.118, 9.513], [4.656, 8.16, 11.815], [9.142, 8.653, 8.556], [6.147, 5.694, 6.186], [2.276, 0.732, 5.756], [8.913, 0.657, 7.523], [1.626, 4.344, 10.876], [10.33, 0.14, 5.378], [0.905, 0.635, 12.348], [8.212, 4.478, 7.429], [10.473, 9.987, 13.062], [4.796, 1.503, 5.606], [9.462, 4.031, 11.17], [2.027, 4.667, 6.676], [2.884, 6.548, 10.213], [8.902, 10.473, 12.618], [5.198, 2.07, 9.809], [0.05, 9.358, 8.976], [5.483, 3.644, 9.641], [3.436, 10.421, 12.519], [6.007, 10.458, 12.123], [2.122, 7.898, 12.413], [6.69, 4.342, 6.887], [7.545, 0.778, 5.262], [4.416, 7.71, 5.991], [2.776, 3.269, 6.266], [8.728, 0.412, 10.997], [5.593, 3.934, 8.029], [2.401, 5.958, 5.708], [9.656, 5.201, 7.538], [9.346, 6.672, 6.927], [8.206, 1.897, 11.56], [8.824, 0.057, 5.991], [3.042, 5.138, 11.054], [0.854, 7.798, 11.402], [0.991, 8.414, 9.899], [1.202, 10.078, 6.084], [2.55, 5.073, 8.164], [4.798, 6.534, 8.308], [0.183, 6.345, 11.389], [4.239, 4.363, 10.342], [6.364, 1.635, 6.019], [6.82, 4.049, 10.492], [6.475, 1.238, 7.602], [8.2, 3.21, 10.612], [3.366, 1.736, 6.373], [7.773, 1.135, 8.585], [0.888, 9.844, 7.674], [3.612, 7.331, 12.751], [8.456, 7.984, 7.252], [6.737, 3.186, 5.774], [3.524, 5.708, 12.494], [7.569, 0.134, 9.85], [1.851, 8.677, 5.49], [4.508, 3.054, 21.619], [4.547, 2.136, 25.312], [8.185, 9.636, 20.012], [7.971, 3.117, 21.622], [1.174, 8.412, 21.525], [2.796, 0.988, 25.736], [6.317, 4.489, 22.091], [0.656, 2.05, 15.594], [2.794, 10.053, 24.209], [6.299, 10.052, 24.207], [6.393, 9.77, 22.032], [4.546, 3.389, 23.73], [6.216, 7.272, 21.844], [6.299, 8.679, 25.677], [9.797, 8.678, 25.688], [8.057, 8.641, 23.725], [4.648, 9.508, 20.246], [2.794, 6.24, 25.737], [6.205, 0.294, 18.215], [4.547, 0.664, 23.921], [9.794, 4.798, 24.213], [8.046, 5.917, 23.917], [6.298, 0.987, 25.735], [4.465, 1.56, 19.92], [8.078, 8.417, 21.627], [4.546, 7.386, 25.309], [3.317, 8.103, 18.17], [1.038, 8.64, 23.725], [8.049, 3.391, 23.728], [2.745, 9.807, 21.996], [9.706, 9.827, 22.078], [1.008, 1.776, 20.042], [1.046, 0.668, 23.92], [2.793, 4.8, 24.215], [4.545, 5.914, 23.922], [0.998, 3.198, 21.595], [4.488, 4.428, 20.196], [6.298, 3.428, 25.683], [7.45, 8.469, 17.081], [8.049, 0.667, 23.917], [2.988, 7.252, 21.98], [7.984, 1.676, 20.107], [1.045, 3.389, 23.733], [2.792, 8.68, 25.677], [6.296, 6.239, 25.736], [8.049, 2.134, 25.31], [6.296, 4.801, 24.212], [2.875, 5.741, 20.426], [4.547, 8.639, 23.725], [9.759, 4.544, 22.076], [1.889, 7.471, 19.764], [4.326, 0.746, 17.338], [0.522, 9.663, 14.508], [2.75, 2.036, 21.815], [7.977, 7.1, 19.966], [8.048, 7.386, 25.308], [2.788, 5.229, 18.397], [9.792, 3.426, 25.687], [9.753, 0.634, 20.39], [2.64, 0.547, 20.329], [1.043, 7.387, 25.31], [2.709, 4.536, 22.086], [9.793, 6.235, 25.737], [9.797, 10.048, 24.21], [9.796, 0.983, 25.738], [1.044, 5.915, 23.921], [6.274, 0.517, 20.297], [9.943, 7.296, 21.549], [8.039, 4.448, 20.082], [9.579, 5.709, 20.309], [2.796, 3.429, 25.688], [1.045, 2.134, 25.315], [6.771, 2.939, 13.869], [3.063, 0.688, 15.607], [9.001, 8.345, 18.425], [9.291, 0.412, 17.896], [5.739, 4.08, 17.46], [10.315, 3.178, 17.933], [6.679, 5.593, 15.189], [7.04, 0.843, 13.647], [6.506, 3.795, 15.452], [4.618, 8.278, 21.626], [2.456, 9.118, 15.227], [6.603, 9.466, 14.88], [4.457, 9.144, 16.726], [5.741, 7.581, 15.624], [0.816, 9.772, 20.098], [2.947, 10.213, 18.454], [4.453, 3.814, 15.252], [2.484, 2.53, 15.31], [9.604, 1.965, 16.774], [0.942, 4.733, 20.11], [9.78, 2.045, 21.863], [1.922, 7.921, 16.868], [6.244, 5.693, 20.291], [4.046, 4.617, 17.023], [7.169, 10.332, 16.473], [0.849, 4.987, 17.706], [9.958, 6.415, 18.403], [4.458, 6.517, 17.016], [5.874, 1.209, 15.906], [3.38, 2.557, 17.22], [8.494, 0.688, 15.438], [4.491, 7.032, 19.888], [6.208, 1.963, 21.795], [8.177, 3.127, 16.314], [3.924, 7.692, 14.294], [2.067, 4.33, 15.991]]}, "structure_after_r2SCAN": {"cell_angstrom": [10.5, 10.5, 31.0], "elements": "O Si Si O O Si Si O O Si O O Si O O O O O Si O O O O O O O O O Si O O Si O O O Si Si O O O Si O O O Si O O Si O O Si Si Si O Si O O O O Si O O Si Si Si O Si Si O O O O Hf Hf O Hf Hf O O O Hf Hf O O O O O O O O O O Hf O O O Hf Hf Hf O O O O O O Hf O Hf O O O O O O O O O Hf Hf Hf O O O Hf O O O Hf O O Hf Hf Hf O O Hf O O Hf O O Hf O Hf O O Tm O O O O Tm Nb Nb Tm O O Tm O O O Nb Nb O O O Tm Nb Nb Tm O O O O O O O O O O", "tags": "100010111110100100110000101010101110111100001000010111000110101000100110121112112212122212122221121221112221121211222221211111121211212222111122111111111111111111111111111111111111", "positions_angstrom": [[10.029, 0.054, 10.051], [2.773, 7.508, 6.144], [5.548, 6.995, 6.948], [3.584, 1.217, 7.889], [2.646, 1.484, 10.487], [3.217, 6.475, 8.654], [0.11, 4.947, 10.587], [2.612, 2.317, 13.088], [4.306, 10.074, 9.919], [4.637, 9.734, 11.503], [8.36, 2.534, 9.145], [2.497, 7.604, 7.743], [2.347, 1.076, 12.056], [8.548, 8.969, 5.986], [0.393, 4.509, 6.722], [10.228, 8.597, 12.167], [6.854, 7.806, 7.46], [10.115, 5.268, 9.085], [3.889, 1.076, 9.48], [4.624, 8.102, 11.644], [9.142, 8.653, 8.556], [6.147, 5.694, 6.186], [2.276, 0.732, 5.756], [8.913, 0.657, 7.523], [1.586, 4.285, 10.848], [10.33, 0.14, 5.378], [0.831, 0.566, 12.321], [8.212, 4.478, 7.429], [10.36, 9.946, 13.044], [4.796, 1.503, 5.606], [9.414, 4.042, 11.168], [2.027, 4.667, 6.676], [2.832, 6.514, 10.201], [8.809, 10.401, 12.553], [5.159, 2.04, 9.82], [0.05, 9.358, 8.976], [5.451, 3.608, 9.629], [3.334, 10.308, 12.385], [5.914, 10.48, 12.033], [2.107, 7.857, 12.433], [6.69, 4.342, 6.887], [7.545, 0.778, 5.262], [4.416, 7.71, 5.991], [2.776, 3.269, 6.266], [8.698, 0.383, 10.97], [5.593, 3.934, 8.029], [2.401, 5.958, 5.708], [9.656, 5.201, 7.538], [9.346, 6.672, 6.927], [8.185, 1.877, 11.545], [8.824, 0.057, 5.991], [2.998, 5.082, 11.013], [0.84, 7.778, 11.404], [0.985, 8.413, 9.908], [1.202, 10.078, 6.084], [2.55, 5.073, 8.164], [4.798, 6.534, 8.308], [0.198, 6.312, 11.392], [4.191, 4.335, 10.278], [6.364, 1.635, 6.019], [6.773, 4.016, 10.497], [6.475, 1.238, 7.602], [8.164, 3.205, 10.617], [3.366, 1.736, 6.373], [7.773, 1.135, 8.585], [0.888, 9.844, 7.674], [3.635, 7.277, 12.64], [8.456, 7.984, 7.252], [6.737, 3.186, 5.774], [3.512, 5.653, 12.435], [7.546, 0.12, 9.826], [1.851, 8.677, 5.49], [4.18, 2.867, 21.09], [4.209, 1.875, 24.816], [7.813, 9.402, 19.617], [7.65, 2.892, 21.155], [0.799, 8.218, 21.019], [2.458, 0.726, 25.24], [5.948, 4.235, 21.509], [0.49, 1.984, 15.167], [2.456, 9.792, 23.713], [5.962, 9.79, 23.711], [5.997, 9.457, 21.564], [4.209, 3.128, 23.234], [5.922, 6.984, 21.345], [5.961, 8.418, 25.181], [9.459, 8.417, 25.192], [7.72, 8.38, 23.229], [4.279, 9.216, 19.709], [2.457, 5.979, 25.241], [6.018, 0.152, 17.865], [4.209, 0.403, 23.425], [9.456, 4.537, 23.717], [7.708, 5.655, 23.421], [5.96, 0.726, 25.239], [4.142, 1.294, 19.334], [7.758, 8.095, 21.146], [4.208, 7.125, 24.813], [3.182, 7.868, 17.844], [0.701, 8.379, 23.229], [7.711, 3.13, 23.232], [2.309, 9.609, 21.445], [9.438, 9.541, 21.603], [0.661, 1.504, 19.57], [0.708, 0.406, 23.424], [2.455, 4.538, 23.719], [4.207, 5.652, 23.426], [0.694, 2.946, 21.13], [4.082, 4.156, 19.515], [5.96, 3.167, 25.187], [7.501, 8.586, 16.795], [7.711, 0.406, 23.421], [2.655, 7.017, 21.526], [7.616, 1.424, 19.74], [0.708, 3.128, 23.237], [2.454, 8.418, 25.181], [5.959, 5.977, 25.24], [7.711, 1.873, 24.814], [5.959, 4.539, 23.716], [2.534, 5.525, 19.976], [4.21, 8.378, 23.229], [9.399, 4.299, 21.59], [1.653, 7.341, 19.306], [4.166, 0.646, 17.035], [0.387, 9.611, 14.488], [2.463, 1.809, 21.269], [7.711, 6.815, 19.461], [7.71, 7.125, 24.812], [2.503, 5.326, 17.872], [9.454, 3.165, 25.191], [9.393, 0.422, 19.947], [2.318, 0.326, 19.788], [0.705, 7.126, 24.814], [2.498, 4.283, 21.618], [9.456, 5.974, 25.241], [9.459, 9.787, 23.714], [9.458, 0.722, 25.242], [0.706, 5.654, 23.425], [5.947, 0.245, 19.913], [9.636, 7.02, 20.995], [7.813, 4.136, 19.558], [9.336, 5.4, 19.744], [2.458, 3.168, 25.192], [0.708, 1.872, 24.819], [6.884, 3.2, 13.75], [2.966, 0.648, 15.294], [9.022, 8.216, 18.17], [9.062, 0.607, 17.651], [5.801, 4.251, 17.468], [10.525, 3.469, 17.28], [6.962, 5.853, 15.083], [6.925, 1.027, 13.531], [6.617, 4.087, 15.309], [4.33, 7.982, 21.153], [2.432, 9.059, 14.95], [6.63, 9.581, 14.687], [4.257, 9.064, 16.444], [5.79, 7.686, 15.504], [0.221, 9.398, 19.423], [2.573, 10.086, 17.921], [4.664, 4.188, 15.17], [2.259, 2.471, 15.006], [9.548, 2.134, 16.548], [0.711, 4.516, 19.786], [9.47, 1.816, 21.412], [1.802, 7.575, 16.397], [5.999, 5.388, 19.625], [4.06, 4.5, 16.946], [7.204, 10.459, 16.266], [0.83, 5.538, 16.677], [9.77, 6.254, 17.928], [4.502, 6.492, 16.865], [5.792, 1.229, 15.652], [3.324, 2.582, 16.825], [8.449, 0.942, 15.174], [4.212, 6.765, 19.499], [5.811, 1.702, 21.349], [8.092, 3.282, 16.313], [4.016, 7.67, 14.139], [2.079, 4.308, 15.374]]}, "notes_on_the_results": {"known_limit": "Where our DFT code holds a lanthanide's 4f shell in the core, it uses pslibrary's PAW files with an added f projector. That projector was set by agreement with VASP, so a repeat in VASP isn't wholly independent. "}, "run_times": ["melt and quench of 2 cells with the learned potential PET-MAD, 64 runs (180 atoms): 2,581 to 5,042 s each on 4 vCPUs (AMD EPYC, Intel Xeon).", "r²SCAN relaxation in our DFT code, 128 runs (180 atoms): 157 to 736 s each on 16 vCPUs (AMD EPYC, Intel Xeon).", "HSE06 single point in our DFT code, 4 runs (180 atoms): 952 to 1,019 s each on 16 vCPUs (AMD EPYC)."]}